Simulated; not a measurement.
{"title": "A matched pair for the selective deposition of HfO₂: HfCl₄, with SiMe₃(NMe₂) as the inhibitor, on Cu(111) and on Si₂N₂O", "precursor": "HfCl₄ [hafnium tetrachloride]", "inhibitor": "SiMe₃(NMe₂) [(dimethylamino)trimethylsilane]", "series": ["Selective deposition: HfCl₄ [hafnium tetrachloride], after SiMe₃(NMe₂) [(dimethylamino)trimethylsilane], on two surfaces. The first is bare Cu(111), and the second is each member in turn"], "method": "Plane-wave PAW DFT, on periodic slabs. Learned potentials quenched any glass and proposed the poses and paths, and r²SCAN+rVV10 refined the lowest, so it gives the structures, bond lengths and charges. The other functionals' energies are single points on those structures, with hybrids only where the slab has a gap. A lower pose or path may exist, and only a few sorts of first reaction were searched. On a layer those were up to three sorts at what is left of the surface, and one attack on the inhibitor.", "known_errors": "Such calculations failed our test of whether they predict a measured selectivity. A kinetic rule, which we fixed beforehand, turned their energies into a call of growth on one surface, on the other, or with no selectivity. It was right for 22 of 50 published cases (44%), where always saying “no selectivity” is right for 25. Of the 25 selective cases it got 6 and had 3 backwards, and it called 9 of the other 25 selective. Where all the functionals agreed it was right for 19 of 38. On 24 further cases it got 11, as does that same guess. This tests the slabs, the energies and that rule together, and says nothing of any one energy's accuracy. The simpler comparisons of rates that are given here weren't tested themselves, and neither they nor the methods' agreement should be read as a forecast of whether or where a film grows. Each surface is one small, ideal patch, which is taken to stay as it is. A rate is that of the most reactive site that was found, however scarce, so a face with few such sites can seem as reactive as one with many. Steps, grain boundaries, dirt, later reactions, the precursor's decomposition in the gas and the growth of nuclei are left out, so a ratio of first steps' rates isn't a film's selectivity. This method's transition states missed our check against measurements: r²SCAN+rVV10 put 18 of 19, mostly of small molecules on silicon and metals, lower against the gas than experiments do, and was off by 0.38 eV on average (76% of their mean size, or 3.7 decades in a rate at 250 °C), and rev-vdW-DF2 by 0.30 eV (59%). A second check judged r²SCAN+rVV10's mean errors by pass marks that we fixed beforehand. Its measurements are mostly of small molecules, and its desorptions mostly of weakly bound ones, near 200 K. The 55 free-energy barriers to desorption from metals were 22% off, mostly too high, which passes, but is no better than guessing one value for all (rev-vdW-DF2 was 30% off, mostly too low, and misses). Without Au and Ag r²SCAN+rVV10's error is 32%, which would miss. The 31 on bare oxides and graphite were 18% off, which passes (rev-vdW-DF2 was 29% off, and misses). The 20 prefactors of desorption were 1.5 decades off, mostly too high, which only just passes, but is no better than guessing one value for all. The 16 free-energy barriers to a first reaction on metals were 26% off, mostly too low, which misses (rev-vdW-DF2 was 26% off, mostly too low, and misses). The 14 free-energy barriers to a layer's decomposition on metals were 51% off, mostly too high, which misses, and is no better than guessing one value for all (rev-vdW-DF2 was 50% off, and misses). The worst was four times too high, in a perfect layer that left its fragments no free site, and 3 more layers gave no value. The 10 chances that a precursor reacts at a collision were 4.2 decades off, too high in 8, which misses, and is no better than guessing one value for all (rev-vdW-DF2 was 4.0 decades off, too high in 8, and misses). About half of those references are our estimates from the dose that saturates a face, whereas the calculation is for its best site. The 12 chances that H₂ or CH₄ reacts at a collision with a metal were 1.6 decades off, too high in 12, which passes (rev-vdW-DF2 was 1.0 decades off, too high in 10, and passes). The 43 full layers' densities were 27% off, which misses. On metals the outcome was right for 42 of 43 molecules that react on heating, and 18 of 27 that leave whole, which misses. Another 5 of its slowest cases hadn't ended. No rate was checked for a precursor of Mo, Ru or Hf, on a native oxide, or for any precursor on a layer. The Si₂N₂O slab isn't in its lowest form. The values here count from the slab as it was prepared, unless they say otherwise.", "definitions": "Energies are electronic ones, in eV, with no zero-point term. A binding energy, a top and a reaction energy count from the surface and the molecule apart, and are negative where they lie lower. A reaction's top is its highest saddle, or what stands in for one, and its products may lie higher still. Its barrier is that top above the whole molecule's bound state, as it's given. No barrier was searched between that state and the gas or a path's start, so the desorption barrier is taken as the binding's size. A reaction's values are those of the site where its path was followed, and its product may lie lower at another. A table of the fastest reaction's rates takes each method's own fastest at each temperature. But on a layer each reaction's way in from the gas was followed too, and gives the top where it's the harder step. A layer's loss counts from the intact layer, with any co-reactant apart. It's that of one of the better-held molecules, so a weaker one may go sooner, and the last ones later. A method that has no value for it is given r²SCAN+rVV10's in the fates. Those and the uptakes are a freshly dosed layer's, before any co-reactant. A star marks what is bound to the surface, and ·H a molecule or ligand that has taken up a hydrogen.", "rates": {"about": "Rates are by transition-state theory, from each named method's energies on r²SCAN+rVV10's structures, with a value for each temperature. The spread is the range of the methods' logarithms. rev-vdW-DF2 and optB88-vdW are close kin, so their agreement shows little. Gases are ideal, with their translation, rigid rotation, symmetry number and spin. Calculated vibrations are r²SCAN+rVV10's harmonic ones, of the whole molecule and of the surface's light atoms that it engages. A small imaginary one counts as real, and any under 50 cm⁻¹ is raised to that. Vibrations from the clean face are r²SCAN+rVV10's harmonic ones for the same sort of state without the inhibitor, so they leave out any entropy that crowding takes. Estimated vibrations come from a rule of ours, which turns a gas's rigid motions into soft vibrations and is fitted to calculated ones, so their prefactors are only typical ones. On 919 calculated states, most of them outside that fit, it misses the free energy's thermal part by 12% on average (about 13-fold in a rate at 280 °C), and by far more with bulky ligands, so it's shifted to match a like calculated state where there is one. Every site is taken to cover 0.2 nm², to match the calculated one, to ignore its neighbours and to trap each molecule that strikes it while it's empty. Desorption follows from that by detailed balance. “At once” marks a constant over kT/h, about 10¹³ s⁻¹, where this theory fails and no spread is given. A reaction's rate is how fast an unreacted site is converted for good, if that were its only reaction. A product can fall back until its by-product leaves, or until a further step uses it up, which is assumed to take a second. Only the time that a site spends unreacted is counted, so a rate can exceed that step's. A layer's group that leaves as a molecule counts as lost only once it's in the gas. An H atom that splits off an arriving molecule on a metal is assumed not to return. The rate includes the wait for a molecule, so it can't exceed the collisions, and methods that all reach that limit may still differ on the barrier. Tunnelling, other conformers and a weakly bound molecule's free gliding are left out, so the spread isn't the whole error. These are single steps on an ideal face, and not rates of growth.", "celsius": [150, 250, 350], "pressures_Pa": {"precursor": 10, "inhibitor": 100}}, "surfaces": {"Cu(111)": {"is": "bare Cu(111)", "work_function_eV": {"r²SCAN+rVV10": 4.93}}, "Si₂N₂O": {"is": "amorphous Si₂N₂O with 1.7 NH₂, 3.4 OH and 3.4 NH per nm²", "note": "This is one patch of 1.2 nm² of one glass, whose sites differ from each other and from other patches'. Its top has tetrahedra that share an edge, which may be unusually reactive.", "slab's_band_edges_from_the_vacuum_eV": {"r²SCAN+rVV10": {"highest_filled": -5.58, "lowest_empty": -1.13}, "HSE06-D3(BJ)": {"highest_filled": -6.24, "lowest_empty": -1.03}}}}, "precursor_on_the_clean_surfaces": {"Cu(111)": {"cell": "0.88 nm², 64 atoms before the gas, 4×4 k-points and 510 eV", "whole_molecule": {"held_by": "4 bonds between its Hf and the face's Cu and 3 bonds between its Cl and the face's Cu", "shortest_distances_Å": {"its Hf to the face's Cu": 2.51, "its Cl to the face's Cu": 2.43}, "its_most_stretched_bond": "Hf–Cl, by 8%", "bader_charge_of_the_bound_molecule_e": -0.3, "binding_energy_eV": {"r²SCAN+rVV10": -1.24, "rev-vdW-DF2": -0.72, "optB88-vdW": -0.78, "spread": "0.52 eV (42%)"}, "vibrations": "calculated", "desorption": {"log10_prefactor_per_second_at_250_C": 16.5, "log10_rate_constant_per_second": {"r²SCAN+rVV10": [3.0, 5.6, 7.4], "rev-vdW-DF2": [9.2, 10.6, 11.6], "optB88-vdW": [8.5, 10.1, 11.1], "spread": [6.2, 5.0, 4.2]}}}, "fastest_reaction_by_r²SCAN+rVV10_at_250_C": {"equation": "HfCl₄ → HfCl₃* + Cl*", "doubts": ["Some of these results are doubtful; see the notes after them."], "sort": "scission of its Hf–Cl bond", "lengths_at_its_top_Å": {"Hf–Cl, parting": 2.95}, "bader_charge_of_the_gas's_atoms_at_its_end_e": -0.21, "barrier_eV": {"r²SCAN+rVV10": 0.13, "rev-vdW-DF2": 0.08, "optB88-vdW": 0.08, "spread": "0.05 eV (38%)"}, "top_eV": {"r²SCAN+rVV10": -1.11, "rev-vdW-DF2": -0.64, "optB88-vdW": -0.7, "spread": "0.47 eV (42%)"}, "reaction_energy_eV": {"r²SCAN+rVV10": -1.19, "rev-vdW-DF2": -0.71, "optB88-vdW": -0.77, "spread": "0.48 eV (40%)"}, "vibrations": "calculated", "log10_prefactor_per_second_at_250_C": 12.8, "notes_on_the_results": {"doubts": ["By r²SCAN+rVV10 at 250 °C its product mostly falls back, so its rate rests on the assumed further step, and would be higher if that is quicker, as when its parts move apart on the metal or one of them desorbs."]}}}, "Si₂N₂O": {"cell": "1.18 nm², 115 atoms before the gas, 1×1 k-points and 540 eV", "doubts": ["Some of these results are doubtful; see the notes after them."], "whole_molecule": {"held_by": "1 bond between its Hf and the face's O and 4 hydrogen bonds between its Cl and the face's H", "shortest_distances_Å": {"its Hf to the face's O": 1.91, "its Cl to the face's H": 2.24}, "its_most_stretched_bond": "Hf–Cl, by 8%", "bader_charge_of_the_bound_molecule_e": -0.22, "binding_energy_eV": {"r²SCAN+rVV10": -1.88, "rev-vdW-DF2": -1.67, "optB88-vdW": -1.88, "HSE06-D3(BJ)": -2.07, "ωB97M-V": -1.93, "spread": "0.40 eV (21%)"}, "vibrations": "calculated", "desorption": {"log10_prefactor_per_second_at_250_C": 17.8, "log10_rate_constant_per_second": {"r²SCAN+rVV10": [-3.0, 1.0, 3.7], "rev-vdW-DF2": [-0.5, 3.0, 5.4], "optB88-vdW": [-2.9, 1.0, 3.7], "HSE06-D3(BJ)": [-5.2, -0.8, 2.2], "ωB97M-V": [-3.6, 0.5, 3.3], "spread": [4.7, 3.8, 3.2]}}}, "fastest_reaction_by_r²SCAN+rVV10_at_250_C": {"equation": "O–H* + HfCl₄ → O–HfCl₃* + HCl", "doubts": ["Some of these results are doubtful; see the notes after them."], "sort": "exchange of its Cl with the face's O–H", "lengths_at_its_top_Å": {"O–H, parting": 3.38, "Hf–Cl, parting": 4.24, "Hf–O, forming": 1.92}, "barrier_eV": {"r²SCAN+rVV10": 0.98, "rev-vdW-DF2": 0.92, "optB88-vdW": 0.91, "HSE06-D3(BJ)": 1.0, "ωB97M-V": 1.02, "spread": "0.11 eV (11%)"}, "top_eV": {"r²SCAN+rVV10": -0.9, "rev-vdW-DF2": -0.74, "optB88-vdW": -0.97, "HSE06-D3(BJ)": -1.07, "ωB97M-V": -0.91, "spread": "0.33 eV (37%)"}, "reaction_energy_with_the_by_product_in_the_gas_eV": {"r²SCAN+rVV10": -0.35, "rev-vdW-DF2": -0.29, "optB88-vdW": -0.45, "HSE06-D3(BJ)": -0.54, "ωB97M-V": -0.47, "spread": "0.25 eV (71%)"}, "the_same_with_the_product_settled_to_a_lower_form_which_the_rates_do_not_use_eV": {"r²SCAN+rVV10": -0.76, "rev-vdW-DF2": -0.66, "optB88-vdW": -0.82, "HSE06-D3(BJ)": -0.92, "ωB97M-V": -0.86, "spread": "0.26 eV (34%)"}, "desorption_barrier_of_the_by_product_eV": {"r²SCAN+rVV10": 0.74, "rev-vdW-DF2": 0.66, "optB88-vdW": 0.71, "HSE06-D3(BJ)": 0.73, "ωB97M-V": 0.64, "spread": "0.10 eV (14%)"}, "vibrations": "calculated", "log10_prefactor_per_second_at_250_C": 12.5, "notes_on_the_results": {"doubts": ["Its saddle is very loose, or another motion's.", "At its path's end the HCl has given its proton to another atom, so its desorption energy includes its forming again."]}}, "other_reactions": [{"equation": "N–H* + HfCl₄ → N–HfCl₃* + HCl", "doubts": ["Some of these results are doubtful; see the notes after them."], "r²SCAN+rVV10": {"reaction_energy_with_the_by_product_in_the_gas_eV": -0.15}, "notes_on_the_results": {"doubts": ["Another proposed path, which might be lower, came to nothing in DFT.", "A path with a saddle 0.27 eV lower was passed over, for its poorer product or its other stages."]}}], "notes_on_the_results": {"doubts": ["One of the face's protons moved to, or well towards, another atom under the bound molecule. The binding includes that, and no barrier to it was searched for."]}}}, "inhibitor_on_the_clean_surfaces": {"Cu(111)": {"cell": "0.88 nm², 64 atoms before the gas, 4×4 k-points and 510 eV", "whole_molecule": {"held_by": "no bond or hydrogen bond, going by distances", "shortest_distances_Å": {"its N to the face's Cu": 2.36}, "its_most_stretched_bond": "Si–N, by 4%", "bader_charge_of_the_bound_molecule_e": 0.0, "binding_energy_eV": {"r²SCAN+rVV10": -0.93, "rev-vdW-DF2": -0.66, "optB88-vdW": -0.81, "spread": "0.27 eV (29%)"}, "vibrations": "calculated", "desorption": {"log10_prefactor_per_second_at_250_C": 18.0, "log10_rate_constant_per_second": {"r²SCAN+rVV10": [7.8, 9.7, 11.0], "rev-vdW-DF2": [11.0, 12.4, "at once"], "optB88-vdW": [9.2, 10.9, 12.0], "spread": [3.2, 2.7, null]}}}, "fastest_reaction_by_r²SCAN+rVV10_at_250_C": {"equation": "SiMe₃(NMe₂) → C₅H₁₄NSi* + H*, by C–H scission", "doubts": ["Some of these results are doubtful; see the notes after them."], "sort": "scission of one of its C–H bonds", "lengths_at_its_top_Å": {"C–H, parting": 2.1}, "bader_charge_of_the_gas's_atoms_at_its_end_e": -0.26, "barrier_eV": {"r²SCAN+rVV10": 0.96, "rev-vdW-DF2": 0.87, "optB88-vdW": 0.94, "spread": "0.09 eV (9%)"}, "top_eV": {"r²SCAN+rVV10": 0.03, "rev-vdW-DF2": 0.21, "optB88-vdW": 0.13, "spread": "0.18 eV"}, "reaction_energy_eV": {"r²SCAN+rVV10": -0.37, "rev-vdW-DF2": -0.09, "optB88-vdW": -0.17, "spread": "0.28 eV (76%)"}, "vibrations": "calculated", "log10_prefactor_per_second_at_250_C": 13.2, "notes_on_the_results": {"doubts": ["By r²SCAN+rVV10 at 250 °C its H could return within a second, so its rate holds only if that H is carried off."]}}, "log10_rate_of_the_fastest_reaction_per_site_per_second": {"r²SCAN+rVV10": [0.8, 0.7, 0.7], "rev-vdW-DF2": [-1.3, -1.0, -0.8], "optB88-vdW": [-0.3, -0.2, -0.1], "spread": [2.1, 1.7, 1.5]}, "other_reactions": [{"equation": "SiMe₃(NMe₂) → SiMe₃* + NMe₂*", "r²SCAN+rVV10": {"reaction_energy_eV": -0.45}}]}, "Si₂N₂O": {"cell": "1.18 nm², 115 atoms before the gas, 1×1 k-points and 540 eV", "whole_molecule": {"held_by": "1 hydrogen bond between its N and the face's H", "shortest_distances_Å": {"its N to the face's H": 1.79}, "bader_charge_of_the_bound_molecule_e": 0.05, "binding_energy_eV": {"r²SCAN+rVV10": -0.81, "rev-vdW-DF2": -0.72, "optB88-vdW": -0.94, "HSE06-D3(BJ)": -0.86, "ωB97M-V": -0.83, "spread": "0.22 eV (27%)"}, "vibrations": "calculated", "desorption": {"log10_prefactor_per_second_at_250_C": 18.1, "log10_rate_constant_per_second": {"r²SCAN+rVV10": [9.7, 11.3, 12.4], "rev-vdW-DF2": [10.7, 12.1, 13.1], "optB88-vdW": [8.1, 10.0, 11.3], "HSE06-D3(BJ)": [9.1, 10.8, 12.0], "ωB97M-V": [9.4, 11.1, 12.2], "spread": [2.6, 2.1, 1.8]}}}, "fastest_reaction_by_r²SCAN+rVV10_at_250_C": {"equation": "O–H* + SiMe₃(NMe₂) → O–SiMe₃* + HNMe₂", "sort": "exchange of its NMe₂ with the face's O–H", "lengths_at_its_top_Å": {"O–H, parting": 1.66, "H–N, forming": 1.05, "Si–O, forming": 2.41}, "barrier_eV": {"r²SCAN+rVV10": 0.5, "rev-vdW-DF2": 0.45, "optB88-vdW": 0.47, "HSE06-D3(BJ)": 0.55, "ωB97M-V": 0.52, "spread": "0.10 eV (20%)"}, "top_eV": {"r²SCAN+rVV10": -0.3, "rev-vdW-DF2": -0.27, "optB88-vdW": -0.47, "HSE06-D3(BJ)": -0.31, "ωB97M-V": -0.31, "spread": "0.20 eV (67%)"}, "reaction_energy_with_the_by_product_in_the_gas_eV": {"r²SCAN+rVV10": -0.96, "rev-vdW-DF2": -0.88, "optB88-vdW": -1.01, "HSE06-D3(BJ)": -1.04, "ωB97M-V": -0.98, "spread": "0.16 eV (17%)"}, "desorption_barrier_of_the_by_product_eV": {"r²SCAN+rVV10": 0.36, "rev-vdW-DF2": 0.34, "optB88-vdW": 0.45, "HSE06-D3(BJ)": 0.4, "ωB97M-V": 0.38, "spread": "0.11 eV (31%)"}, "vibrations": "calculated", "log10_prefactor_per_second_at_250_C": 11.4}, "log10_rate_of_the_fastest_reaction_per_site_per_second": {"r²SCAN+rVV10": [0.4, 0.0, -0.3], "rev-vdW-DF2": [0.0, -0.3, -0.5], "optB88-vdW": [2.3, 1.6, 1.1], "HSE06-D3(BJ)": [0.5, 0.1, -0.2], "ωB97M-V": [0.5, 0.1, -0.2], "spread": [2.3, 1.9, 1.6]}, "other_reactions": [{"equation": "N–H* + SiMe₃(NMe₂) → N–SiMe₃* + HNMe₂", "r²SCAN+rVV10": {"reaction_energy_with_the_by_product_in_the_gas_eV": -0.44}}]}}, "inhibitor_layers": {"Cu(111)": {"form": "a layer of SiC₅H₁₄N from SiMe₃(NMe₂), held by C–Cu bonds (SiMe₃(NMe₂) → SiC₅H₁₄N* + ½ H₂)", "height_Å": 6.2, "bonds_to_the_face": {"C–Cu": {"for_each_molecule": 1.5, "mean_Å": 2.17}, "N–Cu": {"for_each_molecule": 0.2, "mean_Å": 2.19}}, "share_of_the_face_hidden_from_above": 0.98, "widest_opening_from_above_Å": 0.5, "widest_opening_with_one_missing_Å": 5.2, "energy_of_adding_the_first_eV": {"r²SCAN+rVV10": -0.1, "rev-vdW-DF2": 0.21, "optB88-vdW": 0.15, "spread": "0.31 eV (310%)"}, "notes_on_the_results": {"doubts": ["By r²SCAN+rVV10 this form wouldn't be taken up in 100 s at 100 Pa and then stay for a second, between 100 and 300 °C, so the layer may not form.", "At 200 °C, with the inhibitor at 100 Pa and what it gives off at 0.1 Pa, this layer's free energy is about 2.2 eV a cell above that of the clean face, by r²SCAN+rVV10 and a lone molecule's thermal terms. So it would fill only with more of the inhibitor, or less of that gas."]}}, "Si₂N₂O": {"form": "a layer of SiC₃H₉ from SiMe₃(NMe₂), held by Si–O bonds, in place of some of the face's H (SiMe₃(NMe₂) + H* → SiC₃H₉* + C₂H₇N)", "molecules_in_the_cell": 3, "molecules_per_nm2": 2.5, "height_Å": 3.4, "bonds_to_the_face": {"Si–O": {"for_each_molecule": 1.0, "mean_Å": 1.66}}, "share_of_the_face_hidden_from_above": 0.76, "widest_opening_from_above_Å": 2.6, "widest_opening_with_one_missing_Å": 4.2, "face's_protons_left_in_the_cell": {"N–H": 8, "O–H": 1}, "energy_of_adding_the_first_eV": {"r²SCAN+rVV10": -1.01, "rev-vdW-DF2": -0.91, "optB88-vdW": -1.05, "HSE06-D3(BJ)": -1.07, "ωB97M-V": -1.03, "spread": "0.16 eV (16%)"}, "loss_by_heat": {"equation": "C₃H₉OSi* + H* → C₃H₁₀OSi", "doubts": ["Some of these results are doubtful; see the notes after them."], "top_eV": {"r²SCAN+rVV10": 3.7, "rev-vdW-DF2": 3.35, "optB88-vdW": 3.47, "HSE06-D3(BJ)": 3.75, "ωB97M-V": 3.72, "spread": "0.40 eV (11%)"}, "reaction_energy_with_the_by_product_in_the_gas_eV": {"r²SCAN+rVV10": 3.98, "rev-vdW-DF2": 3.64, "optB88-vdW": 3.94, "HSE06-D3(BJ)": 4.03, "ωB97M-V": 4.1, "spread": "0.46 eV (12%)"}, "vibrations": "calculated and estimated", "log10_rate_per_molecule_per_second": {"r²SCAN+rVV10": [-31.1, -22.6, -16.8], "rev-vdW-DF2": [-27.0, -19.3, -14.0], "optB88-vdW": [-28.4, -20.4, -15.0], "HSE06-D3(BJ)": [-31.7, -23.1, -17.2], "ωB97M-V": [-31.3, -22.8, -16.9], "spread": [4.7, 3.8, 3.2]}, "notes_on_the_results": {"doubts": ["A constrained structure stands in for its transition state, so its rate is rough.", "The layer is crowded, in that its weakest molecule gains 0.5 eV less than a lone one in r²SCAN+rVV10. Any one molecule's loss can relieve that, so a fast loss may only thin the layer."]}}}}, "precursor_on_a_full_layer": {"Cu(111)": "It wasn't calculated, since this layer isn't shown to stay at any of these temperatures, by any of the methods.", "Si₂N₂O": {"cell": "1.18 nm², with 151 atoms in the slab and its layer, 1×1 k-points and a cutoff of 540 eV", "not_searched": ["The clean face's reaction N–H* + HfCl₄ → N–HfCl₃* + HCl wasn't searched here."], "whole_molecule": {"held_by": "bonding of its Hf to the face's N and hydrogen bonding of its Cl to the face's H", "shortest_distances_Å": {"its Cl to the face's H": 2.55, "its Hf to the face's N": 2.33}, "height_of_its_Hf_above_the_undisturbed_layer's_highest_heavy_atom_Å": -1.1, "bader_charge_of_the_bound_molecule_e": -0.07, "binding_energy_eV": {"r²SCAN+rVV10": -0.54, "rev-vdW-DF2": -0.27, "optB88-vdW": -0.56, "HSE06-D3(BJ)": -0.68, "ωB97M-V": -0.79, "spread": "0.52 eV (96%)"}, "vibrations": "estimated", "desorption": {"log10_rate_constant_per_second": {"r²SCAN+rVV10": [12.6, "at once", "at once"], "rev-vdW-DF2": ["at once", "at once", "at once"], "optB88-vdW": [12.4, "at once", "at once"], "HSE06-D3(BJ)": [11.0, 12.4, "at once"], "ωB97M-V": [9.6, 11.3, 12.5]}}}, "fastest_reaction_by_r²SCAN+rVV10_at_250_C": {"equation": "O–[C₃H₉Si]* + HfCl₄ → O–HfCl₃* + [C₃H₉Si]Cl, where the inhibitor's group is in square brackets", "sort": "an attack across the Si–O bond that anchors the inhibitor", "lengths_at_its_top_Å": {"Si–O, parting": 2.3, "Si–Cl, forming": 2.32, "Hf–O, forming": 2.22}, "barrier_eV": {"r²SCAN+rVV10": 1.95, "rev-vdW-DF2": 1.84, "optB88-vdW": 1.92, "HSE06-D3(BJ)": 1.95, "ωB97M-V": 1.91, "spread": "0.11 eV (6%)"}, "top_eV": {"r²SCAN+rVV10": 1.4, "rev-vdW-DF2": 1.57, "optB88-vdW": 1.36, "HSE06-D3(BJ)": 1.27, "ωB97M-V": 1.13, "spread": "0.44 eV (31%)"}, "reaction_energy_with_the_by_product_in_the_gas_eV": {"r²SCAN+rVV10": 0.82, "rev-vdW-DF2": 0.9, "optB88-vdW": 0.94, "HSE06-D3(BJ)": 0.7, "ωB97M-V": 0.74, "spread": "0.24 eV (29%)"}, "desorption_barrier_of_the_by_product_eV": {"r²SCAN+rVV10": 0.54, "rev-vdW-DF2": 0.51, "optB88-vdW": 0.72, "HSE06-D3(BJ)": 0.63, "ωB97M-V": 0.62, "spread": "0.21 eV (39%)"}, "vibrations": "estimated", "log10_prefactor_per_second_at_250_C": 13.1}, "log10_rate_of_the_fastest_reaction_per_site_per_second": {"r²SCAN+rVV10": [-19.0, -15.7, -13.4], "rev-vdW-DF2": [-21.0, -17.2, -14.7], "optB88-vdW": [-18.5, -15.3, -13.1], "HSE06-D3(BJ)": [-17.4, -14.3, -12.3], "ωB97M-V": [-15.7, -13.0, -11.1], "spread": [5.3, 4.2, 3.6]}}}, "precursor_on_a_layer_with_one_molecule_missing": {"Cu(111)": "It wasn't calculated, since this layer isn't shown to stay at any of these temperatures, by any of the methods.", "Si₂N₂O": {"cell": "1.18 nm², with 139 atoms in the slab and its layer, 1×1 k-points and a cutoff of 540 eV", "not_searched": ["The clean face's reaction N–H* + HfCl₄ → N–HfCl₃* + HCl wasn't searched here."], "whole_molecule": {"held_by": "bonding of its Hf to the face's O, bonding of its Hf to an inhibitor's C and hydrogen bonding of its Cl to the face's H", "shortest_distances_Å": {"its Cl to the face's H": 2.47, "its Hf to an inhibitor's C": 2.79, "its Hf to the face's O": 2.26}, "height_of_its_Hf_above_the_undisturbed_layer's_highest_heavy_atom_Å": -1.1, "bader_charge_of_the_bound_molecule_e": -0.1, "binding_energy_eV": {"r²SCAN+rVV10": -1.13, "rev-vdW-DF2": -0.83, "optB88-vdW": -1.1, "HSE06-D3(BJ)": -1.25, "ωB97M-V": -1.28, "spread": "0.45 eV (40%)"}, "vibrations": "estimated", "desorption": {"log10_prefactor_per_second_at_250_C": 18.5, "log10_rate_constant_per_second": {"r²SCAN+rVV10": [5.5, 8.0, 9.7], "rev-vdW-DF2": [9.1, 10.9, 12.1], "optB88-vdW": [5.9, 8.3, 9.9], "HSE06-D3(BJ)": [4.1, 6.9, 8.7], "ωB97M-V": [3.8, 6.6, 8.5], "spread": [5.3, 4.3, 3.6]}}}, "fastest_reaction_by_r²SCAN+rVV10_at_250_C": {"equation": "O–H* + HfCl₄ → O–HfCl₃* + HCl", "sort": "exchange of its Cl with the face's O–H", "reaction_energy_with_the_by_product_in_the_gas_eV": {"r²SCAN+rVV10": -0.41, "rev-vdW-DF2": -0.19, "optB88-vdW": -0.42, "HSE06-D3(BJ)": -0.54, "ωB97M-V": -0.61, "spread": "0.42 eV (102%)"}, "vibrations": "from the clean face and estimated", "notes_on_the_results": {"doubts": ["Its energy rises all the way to its products, with no transition state."]}}, "log10_rate_of_the_fastest_reaction_per_site_per_second": {"r²SCAN+rVV10": [3.8, 3.1, 2.5], "rev-vdW-DF2": [1.5, 1.0, 0.7], "optB88-vdW": [4.0, 3.5, 2.8], "HSE06-D3(BJ)": [4.2, 4.1, 3.8], "ωB97M-V": [3.6, 3.2, 2.6], "spread": [2.7, 3.1, 3.1]}, "other_reactions": [{"equation": "O–[C₃H₉Si]* + HfCl₄ → O–HfCl₃* + [C₃H₉Si]Cl, where the inhibitor's group is in square brackets", "r²SCAN+rVV10": {"reaction_energy_with_the_by_product_in_the_gas_eV": -0.29}}]}}, "comparison": {"about": "These are calculated steps on ideal slabs, and no forecast of whether or where a film grows, even where the methods agree. A rule that we built on such steps called 22 of 50 published cases of selective deposition rightly (44%), where always saying “no selectivity” gets 25. What follows comes from the same states as the rates above. The precursor's uptake is how often an empty site gains it for at least a second. Where the bound molecule stays that long, every collision is assumed to count, less any that a calculated saddle before that state turns back. Otherwise it's the collisions times the chance of its likeliest reaction that leaves its central atom there. It has a range where a product can fall back or carry that atom off, or where the whole molecule, if it ignored its neighbours, would fill most sites but leaves within a second, as the further step that uses that state up takes a second or no time. Where r²SCAN+rVV10 has a by-product leave within that second, its calculated exit is the further step, and gives no range. By our own criterion the inhibitor stays where a lone molecule takes the layer's form within 100 s at 100 Pa, and then can't return to the gas within a second. A form that loses an H to a metal, or an acidic one to a bare metallic nitride's N or a metal's adsorbed O (whose hop to the metal is assumed), stays instead unless it's over 0.2 eV uphill in free energy, with that H adsorbed or gone as H₂ at 0.1 Pa, and always where we lack the H's energy. The layer is then taken to be complete, unless heat removes one of its molecules, or takes one over the top of a scission on a metal (other than a β hydrogen's), within a second, which may only thin it, and the precursor then has no rate. Nor has it where a form that wouldn't last crosses such a top, or loses one of two fragments other than H, sooner than it returns to the gas. Otherwise, where no form stays the surface is taken to be clean, though a few molecules may still break there, and where only another form does, whose layer wasn't calculated, the precursor has no rate. A layer is full by our own cut-off on what a further molecule gains, and a missing molecule's site is as it was before the inhibitor came. Further bonds, cross-links and reactions of a molecule's leftover ligands are left out, and only a few sorts of loss were searched. A form that has given off a by-product is assumed not to return, though on a hydroxylated oxide it might, by taking a neighbouring OH's proton.", "the_inhibitor's_fate": {"Cu(111)": {"r²SCAN+rVV10": ["doesn't stay", "doesn't stay", "doesn't stay"], "rev-vdW-DF2": ["doesn't stay", "doesn't stay", "doesn't stay"], "optB88-vdW": ["doesn't stay", "doesn't stay", "doesn't stay"]}, "Si₂N₂O": {"r²SCAN+rVV10": ["stays", "stays", "stays"], "rev-vdW-DF2": ["stays", "stays", "stays"], "optB88-vdW": ["stays", "stays", "stays"], "HSE06-D3(BJ)": ["stays", "stays", "stays"], "ωB97M-V": ["stays", "stays", "stays"]}}, "log10_of_the_precursor's_uptake_on_Cu(111)_over_that_on_Si₂N₂O": {"without the inhibitor": {"r²SCAN+rVV10": ["-3.0 to 0.0", "-5.5 to 0.0", "-7.1 to 0.1"], "rev-vdW-DF2": ["-8.8 to 0.0", "-10.1 to 0.1", "-10.7 to 0.3"], "optB88-vdW": ["-8.1 to 0.0", "-9.6 to 0.0", "-10.6 to 0.0"], "spread": [5.8, 4.6, 3.6]}}, "at_250_C": {"the inhibitor": "By r²SCAN+rVV10, on Cu(111) the inhibitor doesn't stay, and on Si₂N₂O it stays. On Si₂N₂O no rate is given for the layer's loss by H₂O.", "without the inhibitor": "By r²SCAN+rVV10, on Cu(111) the precursor is taken up by reacting (HfCl₄ → HfCl₃* + Cl*), at about 10^-1 s⁻¹, or at about 10^4 s⁻¹ if that product, which can fall back, is used up at once. On Si₂N₂O the precursor is taken up by reacting (O–H* + HfCl₄ → O–HfCl₃* + HCl), at about 10^4 s⁻¹. On Si₂N₂O that uptake is an empty site's, but most sites hold the whole molecule, and so react at about 10^3 s⁻¹. Its calculated uptake is left undecided between the two by all 3 methods."}}}